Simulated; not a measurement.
{"formula": "ScZr2Ru4Al", "space_group": "R-3m", "property": "relaxed structure and formation energy", "method": {"name": "r²SCAN", "program": "dft", "known_error": "On alloys and other crystals with few anions or none in our tests, it missed measured formation enthalpies by 0.05 eV per atom and volumes by 1.5% on average. Its competing phases and elements may have used any of our builds. Put on one zero, their energies agreed within 0.13 meV per atom in nine of ten, but about one magnetic run in fifty ended in another state."}, "notes": ["A learned potential took the relaxation's first steps, and DFT finished it. No distortion of lower symmetry was looked for, except any that an order of spins or orbitals brings, so the crystal may be unstable against one.", "The hull is built from a list of measured and predicted phases of these elements, in the same method. Most of those were relaxed by a learned potential and then loosely by DFT, which in a few left the potential's cell as it was.", "In our tests the cohesive energies of 22 transition metals missed by 0.4 eV per atom on average, and a compound carries its elements' errors in proportion.", "The states at the Fermi level are averaged over about 0.1 eV.", "A label such as Ru1 counts that element's sites, in the structure's order.", "Our list of phases has no other structure of this formula, so none was compared."], "structure": {"cell": {"a": 4.501, "c": 21.92}, "sites": [["Sc", "3a", 0, 0, 0], ["Zr", "6c", 0, 0, 0.2463], ["Ru", "6c", 0, 0, 0.1257], ["Ru", "6c", 0, 0, 0.3773], ["Al", "3b", 0, 0, 0.5]], "relaxed_in": "r²SCAN", "before_relaxation": {"source": "a calculated one from the Alexandria database", "space_group": "R-3m", "cell": {"a": 4.525, "c": 22.085}, "sites": [["Sc", "3a", 0, 0, 0], ["Zr", "6c", 0, 0, 0.2466], ["Ru", "6c", 0, 0, 0.1258], ["Ru", "6c", 0, 0, 0.3771], ["Al", "3b", 0, 0, 0.5]]}}, "values": {"formation_energy_eV_per_atom": -0.717, "energy_above_hull_meV_per_atom": 9, "cohesive_energy_eV_per_atom": 6.24, "band_gap_eV": 0.0, "states_at_fermi_level_per_eV_per_atom": 0.46, "unenhanced_sommerfeld_coefficient_mJ_per_K2_per_mol_of_atoms": 1.08, "density_g_per_cm3": 8.53, "volume_Å3_per_atom": 16.02, "magnetic_order": "none", "dimensions_of_bonding": 3, "is_polar": false, "nearest_neighbours_Å": {"Zr–Ru": 2.64, "Ru–Al": 2.69, "Sc–Ru": 2.75}, "neighbours": {"Sc": "8 Ru (2 at 2.75 and 6 at 2.77 Å) and 6 Zr at 3.22 Å", "Zr": "8 Ru at 2.64 to 2.87 Å, 3 Al at 3.13 Å and 3 Sc at 3.22 Å", "Ru1": "4 Zr (1 at 2.64 and 3 at 2.73 Å), 3 Al at 2.75 Å, 1 Sc at 2.75 Å and 6 Ru at 3.16 Å", "Ru2": "1 Al at 2.69 Å, 4 Zr (3 at 2.76 and 1 at 2.87 Å), 3 Sc at 2.77 Å and 6 Ru (3 at 3.16 and 3 at 3.23 Å)", "Al": "8 Ru (2 at 2.69 and 6 at 2.75 Å) and 6 Zr at 3.13 Å"}, "lowest_mixture_of_other_formulas": [{"formula": "ScZr2Ru3", "space_group": "P-3m1", "share_of_atoms": 0.5, "formation_energy_eV_per_atom": -0.73, "structure_is_from": "Alexandria"}, {"formula": "ZrRu4Al3", "space_group": "P4/mmm", "share_of_atoms": 0.333, "formation_energy_eV_per_atom": -0.73, "structure_is_from": "Alexandria"}, {"formula": "ScZrRu2", "space_group": "Fm-3m", "share_of_atoms": 0.167, "formation_energy_eV_per_atom": -0.706, "structure_is_from": "the Materials Project"}], "energy_above_that_mixture_meV_per_atom": 9}, "notes_on_the_results": {"notes": ["The formation energy is relative to hcp Sc (ferromagnetic in r²SCAN, unlike the real metal; the moments lower that metal by about 40 meV per Sc atom), ω-Zr (lower in r²SCAN than its usual form), hcp Ru and fcc Al.", "The relaxed crystal is itself among the listed phases, one from Alexandria.", "No lower state came from starting with parallel spins."]}, "run_times": {"relaxation_and_ground_state": ["The learned potential PET-MAD, first guess at the structure, which DFT may not use (8 atoms): 9 s on 4 vCPUs (AMD EPYC).", "r²SCAN single point, 5 runs (8 atoms): from 7 s (256 k-points, light settings) to 15 s (864 k-points) on 4 vCPUs (AMD EPYC), summing to 55 s.", "r²SCAN relaxation (8 atoms, 338 k-points, 6 steps): 17 s on 4 vCPUs (AMD EPYC).", "r²SCAN single point with band energies (8 atoms, 392 k-points, bands at 180 k-points): 9 s on 16 vCPUs (AMD EPYC).", "Together these used 7.8 vCPU-minutes."]}}